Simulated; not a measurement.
{"series": "RuCl2*, on the clean faces of conductors", "what_changes": "the face", "about": "These values are gathered from the members' own records, and the series may have further members that aren't given here. A pair of members is compared in the methods that have both. The methods disagree on it if two put it in opposite orders, each by more than any stated margin, and it's otherwise too close to tell if one is within that margin. Signs are counted likewise. A percentage is null where the mean size is within the margin. Agreement between methods doesn't show that they're right.", "quantities": [{"quantity": "the energy of Ru(solid) + 2 HCl(g) → RuCl2* + H2(g), in eV", "methods_and_checks": ["Plane-wave PAW DFT. rev-vdW-DF2 made the structures and vibrations, from starts that learned potentials proposed, and r²SCAN+rVV10, optB88-vdW and RPBE are single points on those structures. optB88-vdW is close kin to rev-vdW-DF2, so their agreement shows little, and RPBE has no dispersion, so it binds large fragments too weakly. A star marks what is adsorbed. Each fragment is alone in its cell on a clean face, where a film that grows is crowded and rough. Energies are electronic, with no zero-point energy unless they say so. Against 9 binding energies of H, O and small molecules on Ru, Rh and Ir, derived from measurements, the mean absolute error was 0.33 eV (29% of the mean size) in rev-vdW-DF2, 0.49 (43%) in r²SCAN+rVV10, 0.33 (29%) in optB88-vdW and 0.29 (25%) in RPBE. In rev-vdW-DF2, all of them were too strong. RPBE's error is mostly that of NH₃ and two alkanes, which it binds too weakly or not at all. In rev-vdW-DF2, 7 differences between them of over 0.2 eV (0.61 on average) were 25% off, and 100% had the right sign. So rev-vdW-DF2 missed our pass mark (0.2 eV and 25%, with differences under 50% off and 85% right in sign). Trends between faces are barely tested. No measured case had a halogen, a precursor or a large ligand, or was on Mo or a compound. In all 26 whole reactions that were checked against tabulated enthalpies (of metal halides, carbonyls and RuO₄), all four methods put the way from the gaseous precursor to the film too far uphill, by a mean 1.6 to 1.9 eV a molecule (47% to 57% of the mean size). Their spread doesn't show this error, and how it's shared among the steps is unknown."], "members": [{"member": "CsCl-type RuSi(110)", "rev-vdW-DF2": -1.05, "r²SCAN+rVV10": -1.29, "optB88-vdW": -1.18, "RPBE": -0.33}, {"member": "Ru(0001)", "rev-vdW-DF2": -1.71, "r²SCAN+rVV10": -2.02, "optB88-vdW": -1.84, "RPBE": -0.88}, {"member": "RuAl(100)", "rev-vdW-DF2": -1.85, "r²SCAN+rVV10": -1.82, "optB88-vdW": -2.11, "RPBE": -1.57}, {"member": "RuAl(110)", "rev-vdW-DF2": -1.3, "r²SCAN+rVV10": -1.51, "optB88-vdW": -1.45, "RPBE": -0.61}], "agreement": {"margin": 0.05, "all methods but RPBE": {"on_each_member's_sign": {"agree": 4, "disagree": 0}, "on_each_pair's_order": {"agree": 5, "disagree": 1}}, "all methods": {"on_each_member's_sign": {"agree": 4, "disagree": 0}, "on_each_pair's_order": {"agree": 5, "disagree": 1}}, "r²SCAN+rVV10 against rev-vdW-DF2": {"on_each_member's_sign": {"agree": 4, "disagree": 0}, "on_each_pair's_order": {"agree": 5, "disagree": 1}, "mean_difference": -0.182, "mean_absolute_difference_as_percent_of_the_mean_size": 13.4, "mean_absolute_difference_in_changes_between_members_as_percent_of_their_mean_size": 37.4}, "optB88-vdW against rev-vdW-DF2": {"on_each_member's_sign": {"agree": 4, "disagree": 0}, "on_each_pair's_order": {"agree": 6, "disagree": 0}, "mean_difference": -0.167, "mean_absolute_difference_as_percent_of_the_mean_size": 11.3, "mean_absolute_difference_in_changes_between_members_as_percent_of_their_mean_size": 14.6}, "RPBE against rev-vdW-DF2": {"on_each_member's_sign": {"agree": 4, "disagree": 0}, "on_each_pair's_order": {"agree": 6, "disagree": 0}, "mean_difference": 0.63, "mean_absolute_difference_as_percent_of_the_mean_size": 42.6, "mean_absolute_difference_in_changes_between_members_as_percent_of_their_mean_size": 59.8}}}]}